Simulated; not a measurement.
{"material": "amorphous Al₈₆Hf₁₄ oxide", "family": "amorphous high-κ oxides", "design": {"base": "Al", "second": "Hf", "second_percent": 14, "third": null, "third_percent": 0, "fourth": null, "fourth_percent": 0, "nitrogen": 0}, "nominal_atomic_percent": {"Al": 33.46, "Hf": 5.45, "O": 61.09}, "method": "One cell of this glass, which learned potentials quenched from the melt and DFT then relaxed. One cell's values scatter about the glass's. Springs kept the hot anions from pairing. So fast a quench leaves more disorder than a real glass has, and the composition may really crystallise or unmix. VASP then calculated the cells in r²SCAN+rVV10 at one k-point, without spin. A cell counts as relaxed if no force is over 0.15 eV/Å. A learned potential proposes how the ions follow a strain or a field, and directions in which it slides are pinned. That can leave one cell's modulus a fifth too high. The moduli are Voigt's averages, an upper bound. Neighbours are counted within 1.32 times the cation's usual distance to its three nearest anions, and their means are over the cations. The mean bond length averages each kind of bond's median. The formation energy is from the elements' crystals and molecules, whose runs had their own cutoff and k-meshes, with no correction. The electrons' responses are plain r²SCAN's. The spectrum is of independent electrons on a finer mesh, with the empty bands raised by HSE06's shift. Tauc's line is fitted where α is 30,000 to 200,000 per cm, and no gap is given where it ends well below the cells' lowest transitions. The index is at 633 nm, from ε∞ in a finite field, with that spectrum's dispersion.", "check_against_measurements": {"summary": "Against measurements on dense films and bulk glasses of oxides and oxynitrides, this method's mean error, and its root-mean-square error in a change, were: density 1% low and 5% (45 cases); Young's modulus 18% low and 21% (29 cases); index 1% high and 3% (34 cases); dielectric constant κ 3% low and 37% (76 cases); Tauc gap 13% low and 23% (31 cases, and 1 with no value). Over amorphous materials of all sorts, they were 1% high and 2% for 50 bond lengths, and 1% high and 13% for 53 coordination numbers. No formation energy or thermal conductivity was compared.", "properties": {"density": {"bar": "met", "least_change_taken_as_resolved": "12%"}, "Young's modulus": {"bar": "missed, with an error in a change of 21% (23% among films), against a bar of 11% and 64% for predicting no change", "least_change_taken_as_resolved": "26%"}, "refractive index": {"bar": "missed, with an error in a change of 4.1% among films, against a bar of 3.5% and 19% for predicting no change", "least_change_taken_as_resolved": "7%"}, "dielectric constant κ": {"bar": "missed, with an error in a change of 37% (45% among films), against a bar of 15% and 90% for predicting no change", "least_change_taken_as_resolved": "57%"}, "Tauc gap": {"bar": "missed, with an error in a change of 23%, against a bar of 9% and 39% for predicting no change", "least_change_taken_as_resolved": "26%"}, "mean bond length": {"bar": "missed, with an error in a change of 2.7% among films, against a bar of 2% and 22% for predicting no change", "least_change_taken_as_resolved": "4%"}, "mean coordination number": {"bar": "missed, with an error in a change of 13% (15% among films), against a bar of 10% and 69% for predicting no change", "least_change_taken_as_resolved": "17%"}}}, "atoms_in_the_cell": {"Al": 34, "Hf": 5, "O": 61}, "density_g_per_cm3": 4.38, "youngs_modulus_gpa": 171.788, "mean_coordination": 4.974, "mean_bond_length_angstrom": 1.87, "formation_energy_ev_per_atom": -3.301, "bulk_modulus_gpa": 139.292, "shear_modulus_gpa": 66.356, "failures": [], "structure_from_the_learned_potential": {"cubic_cell_side_angstrom": 10.206, "positions_angstrom": {"Al": [[7.836, 8.65, 6.915], [6.585, 5.399, 4.299], [7.254, 1.546, 6.847], [1.082, 9.019, 3.63], [3.615, 3.571, 4.693], [2.149, 0.661, 5.448], [9.204, 1.397, 9.039], [7.159, 3.897, 9.273], [4.159, 1.873, 0.333], [3.519, 9.403, 2.533], [4.142, 6.502, 4.358], [6.307, 8.522, 1.273], [9.032, 5.435, 5.999], [8.6, 0.67, 4.214], [6.496, 8.718, 4.107], [3.624, 6.829, 1.542], [5.207, 4.039, 1.809], [5.844, 4.356, 6.788], [1.109, 2.451, 0.09], [10.187, 4.58, 8.719], [4.049, 4.739, 9.043], [2.618, 5.892, 6.502], [8.847, 7.336, 2.443], [5.685, 6.964, 9.044], [0.137, 9.765, 1.366], [10.202, 2.474, 6.685], [7.191, 1.341, 1.072], [7.914, 4.663, 1.999], [5.865, 9.954, 8.912], [1.033, 6.007, 4.179], [3.675, 8.571, 7.255], [2.134, 6.788, 9.272], [0.747, 5.509, 1.232], [2.694, 1.761, 2.827]], "Hf": [[0.448, 8.172, 6.991], [8.665, 7.187, 9.51], [5.77, 1.745, 3.688], [3.511, 1.819, 7.614], [0.233, 3.254, 3.428]], "O": [[4.443, 2.148, 5.466], [4.066, 6.425, 9.873], [6.505, 3.906, 3.193], [10.195, 0.82, 0.155], [7.812, 2.153, 9.83], [10.032, 4.277, 6.944], [7.394, 8.448, 2.622], [9.207, 8.93, 8.191], [4.887, 1.173, 9.026], [6.688, 9.962, 0.289], [9.049, 3.355, 2.087], [3.066, 7.631, 3.41], [4.563, 8.378, 1.462], [5.009, 4.796, 5.192], [3.578, 0.791, 1.613], [2.183, 8.187, 8.154], [2.702, 5.165, 4.868], [0.116, 2.716, 8.742], [0.971, 9.433, 5.498], [9.304, 8.413, 0.871], [4.864, 8.55, 8.552], [2.071, 2.531, 4.384], [7.159, 1.628, 5.127], [4.083, 3.0, 3.041], [1.352, 2.324, 1.871], [7.337, 4.997, 5.888], [3.824, 7.151, 6.208], [0.163, 7.443, 3.464], [8.481, 5.051, 9.0], [4.155, 3.687, 7.511], [6.76, 7.187, 0.258], [6.742, 3.038, 7.645], [5.756, 5.239, 8.43], [9.227, 5.983, 1.185], [2.57, 0.155, 3.819], [1.315, 4.956, 2.752], [3.436, 10.169, 6.611], [1.7, 9.178, 1.89], [4.491, 5.627, 2.517], [5.681, 2.11, 1.438], [0.33, 6.527, 8.791], [7.121, 7.517, 8.082], [4.167, 3.722, 0.285], [6.69, 4.445, 0.714], [7.576, 1.059, 2.761], [7.818, 9.326, 5.166], [8.945, 1.332, 7.295], [5.255, 9.93, 3.626], [6.788, 10.148, 7.455], [1.152, 6.63, 5.922], [7.864, 5.992, 3.201], [1.949, 6.727, 0.821], [9.891, 10.105, 3.128], [2.558, 5.411, 8.176], [0.967, 4.305, 0.01], [1.634, 1.764, 6.77], [2.613, 1.964, 9.467], [8.962, 7.204, 6.328], [9.881, 4.892, 4.549], [5.829, 7.129, 4.47], [9.733, 1.989, 4.92]]}}, "structure_relaxed_by_dft": {"cubic_cell_side_angstrom": 10.183, "positions_angstrom": {"Al": [[7.818, 8.635, 6.897], [6.571, 5.388, 4.28], [7.224, 1.543, 6.827], [1.083, 9.0, 3.627], [3.604, 3.556, 4.692], [2.133, 0.674, 5.431], [9.185, 1.364, 9.013], [7.146, 3.882, 9.246], [4.142, 1.868, 0.318], [3.514, 9.384, 2.527], [4.135, 6.47, 4.366], [6.289, 8.499, 1.278], [9.017, 5.427, 5.985], [8.584, 0.673, 4.206], [6.48, 8.701, 4.102], [3.603, 6.806, 1.553], [5.196, 4.023, 1.796], [5.825, 4.358, 6.764], [1.109, 2.445, 0.08], [10.173, 4.577, 8.696], [4.027, 4.728, 9.017], [2.602, 5.857, 6.501], [8.826, 7.323, 2.433], [5.667, 6.949, 9.027], [0.141, 9.746, 1.368], [10.182, 2.474, 6.688], [7.177, 1.333, 1.062], [7.901, 4.654, 1.984], [5.852, 9.929, 8.892], [1.042, 6.003, 4.169], [3.668, 8.551, 7.24], [2.132, 6.783, 9.267], [0.742, 5.492, 1.236], [2.693, 1.748, 2.818]], "Hf": [[0.452, 8.159, 6.989], [8.638, 7.173, 9.487], [5.765, 1.756, 3.666], [3.528, 1.813, 7.574], [0.239, 3.246, 3.422]], "O": [[4.453, 2.144, 5.468], [4.046, 6.41, 9.852], [6.497, 3.886, 3.183], [0.009, 0.815, 0.151], [7.796, 2.138, 9.797], [10.03, 4.278, 6.924], [7.379, 8.429, 2.622], [9.185, 8.94, 8.175], [4.888, 1.178, 8.998], [6.668, 9.934, 0.29], [9.039, 3.347, 2.071], [3.047, 7.591, 3.416], [4.547, 8.346, 1.467], [4.996, 4.793, 5.164], [3.577, 0.787, 1.602], [2.181, 8.179, 8.146], [2.687, 5.136, 4.869], [0.105, 2.706, 8.714], [0.966, 9.418, 5.485], [9.278, 8.398, 0.872], [4.843, 8.532, 8.548], [2.07, 2.503, 4.386], [7.151, 1.63, 5.107], [4.071, 2.991, 3.038], [1.356, 2.323, 1.861], [7.322, 4.984, 5.87], [3.817, 7.116, 6.214], [0.159, 7.429, 3.457], [8.464, 5.038, 8.969], [4.123, 3.709, 7.466], [6.74, 7.16, 0.267], [6.708, 3.032, 7.627], [5.731, 5.236, 8.402], [9.204, 5.967, 1.175], [2.57, 0.148, 3.812], [1.326, 4.943, 2.75], [3.434, 10.144, 6.582], [1.703, 9.159, 1.887], [4.487, 5.605, 2.513], [5.667, 2.106, 1.427], [0.328, 6.527, 8.77], [7.097, 7.509, 8.067], [4.153, 3.711, 0.278], [6.676, 4.428, 0.706], [7.56, 1.056, 2.75], [7.805, 9.307, 5.155], [8.913, 1.331, 7.268], [5.238, 9.903, 3.608], [6.759, 10.123, 7.428], [1.157, 6.629, 5.905], [7.845, 5.978, 3.184], [1.935, 6.718, 0.832], [9.873, 10.092, 3.122], [2.52, 5.394, 8.177], [0.961, 4.292, 0.013], [1.635, 1.764, 6.77], [2.609, 1.957, 9.43], [8.945, 7.185, 6.336], [9.866, 4.884, 4.535], [5.817, 7.114, 4.465], [9.72, 1.985, 4.918]]}}, "run_times": ["melt and quench on the learned potential PET-MAD-S 1.6, 6 runs (100 to 103 atoms): 2,833 to 3,914 s each on 4 vCPUs (Intel Xeon).", "r²SCAN+rVV10 relaxation in VASP, 6 runs (100 to 103 atoms): 230 to 356 s each on 16 vCPUs (AMD EPYC, Intel Xeon).", "r²SCAN response to a field in VASP, 4 runs (100 to 103 atoms): 511 to 815 s each on 16 vCPUs (AMD EPYC, Intel Xeon).", "r²SCAN+rVV10 force constants in VASP, 4 runs (100 to 103 atoms): 363 to 607 s each on 16 vCPUs (AMD EPYC, Intel Xeon).", "r²SCAN+rVV10 elastic constants in VASP, 6 runs (100 to 103 atoms): 562 to 1,075 s each on 16 vCPUs (AMD EPYC, Intel Xeon).", "HSE06 levels in VASP, 4 runs (100 to 103 atoms): 101 to 160 s each on 16 vCPUs (AMD EPYC, Intel Xeon).", "r²SCAN optical spectrum in VASP, 4 runs (100 to 103 atoms): 309 to 583 s each on 16 vCPUs (AMD EPYC, Intel Xeon)."]}